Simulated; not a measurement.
{"formula": "CoP", "space_group": "Pnma", "property": "the thermal expansion, the Grüneisen parameter, and the volume and bulk modulus when warm", "method": {"name": "quasi-harmonic phonons, starting from the crystal as relaxed in r²SCAN", "program": "The DFT code; the learned potential PET-OMat", "settings": {"functional": "r2SCAN", "axes": false}, "run_in": "r²SCAN", "by_quantity": ["bulk modulus: r²SCAN, Reuss's bound at 300 K", "Grüneisen parameter: r²SCAN, quasi-harmonic to first order, at 300 K", "heat capacity: r²SCAN, quasi-harmonic to first order, at constant pressure, with the electrons' part, if any, at 300 K", "linear thermal expansion: r²SCAN, quasi-harmonic to first order, at 300 K; a mean over directions", "mean linear thermal expansion: r²SCAN, quasi-harmonic to first order; a mean over directions"], "in_general": "Phonons at a few wavevectors are calculated with the crystal pulled and pushed, after relaxing it in the chosen functional. Grüneisen's relation gives the expansion, at the volume of 0 K. Further anharmonicity and magnetic disorder are left out. For 50 simple crystals at 300 K, PBEsol and r²SCAN were typically 5–10% off measurement, and one time in ten a quarter off (Adachi, 2009; Corruccini and Gniewek, 1961; others). The DFT code gives the forces and stresses. Our own scripts take the compliance and the phonons by finite differences, and sum over the modes. Learned potentials, on structures that they relaxed, usually guide the choice of wavevectors and swelling.", "caveats": ["Learned potentials only chose its wavevectors and screened its stability.", "This first-order formula was chosen here over the full quasi-harmonic one because it matched measured expansions better, and this crystal may have been among those compared."]}, "notes": ["Thermal expansion, quasi-harmonic to first order, in the DFT code with r²SCAN. The phonons are frozen waves at 4 special wavevectors, in supercells of up to 16 atoms, with the crystal pulled and pushed by up to 0.8%. The wavevectors were chosen by the learned potential PET-OMat, which gives 9.9 × 10⁻⁶/K for the mean coefficient, on a structure that the potential relaxed and DFT didn't. In our tests such a set typically missed a denser one's mean coefficient by 1%, and one time in ten by 4%."], "structure": {"cell": {"a": 5.004, "b": 3.259, "c": 5.546}, "sites": [["Co", "4c", -0.0015, 0.25, 0.2014], ["P", "4c", 0.1923, 0.25, 0.581]], "relaxed_in": "r²SCAN", "starting_structure": "a measured one from the Crystallography Open Database"}, "values": {"mean_linear_thermal_expansion_at_300_K_by_r²SCAN_in_10⁻⁶/K": 9.7, "mean_linear_thermal_expansion_from_300_to_1000_K_by_r²SCAN_in_10⁻⁶/K": 10.7, "mean_Grüneisen_parameter_at_300_K_by_r²SCAN": 1.76, "thermal_pressure_coefficient_at_300_K_by_r²SCAN_in_MPa/K": 5.57, "Reuss_bulk_modulus_at_300_K_by_r²SCAN_in_GPa": "186.8 (and 195.1 at 0 K without vibrations)", "heat_capacity_at_constant_pressure_at_300_K_by_r²SCAN_in_J/(K·mol_of_atoms)": 22.0, "volume_at_300_K_with_vibrations_by_r²SCAN_in_Å³_per_atom": "11.44 (and 11.30 without them)", "mean_linear_thermal_expansion_at_300_K_in_the_full_quasi-harmonic_approximation_by_r²SCAN_in_10⁻⁶/K": 10.2, "share_of_the_positive_part_of_the_expansion_at_300_K_that_modes_with_a_negative_Grüneisen_parameter_cancel_by_r²SCAN_in_%": 0}, "notes_on_the_results": {"notes": ["At 300 K the mean linear coefficient is 9.7 × 10⁻⁶/K. The mean coefficient is 4.3 at 100 K, 8.3 at 200 K, 10.3 at 400 K, 10.6 at 500 K, 10.8 at 700 K, 10.9 at 1000 K and 10.8 at 1300 K, and averages 10.7 from 300 to 1000 K. The modes and the stiffness are kept as at 0 K, so a real crystal's coefficient usually rises further when hot.", "At 300 K the coefficient is the mean Grüneisen parameter, 1.76, times the heat capacity, 3.17 J/(K cm³), over three times the bulk modulus, 190.5 GPa by Reuss's bound, all at the volume that zero-point motion gives at 0 K. The first two multiply to the thermal pressure coefficient, by which the pressure rises at fixed volume: 5.57 MPa/K. The full quasi-harmonic approximation, which lets the crystal soften as it swells and here, as a simplification, takes each frequency as a straight line in the strain, gives 10.2 × 10⁻⁶/K, which is no surer.", "The lowest third of the modes, at 163 cm⁻¹ on average and with 82% of their kinetic energy on Co, have a Grüneisen parameter of 1.86, and add 3.7 × 10⁻⁶/K to the mean coefficient. For the middle third (268 cm⁻¹, 53% on Co) those are 1.94 and 3.6, and for the highest (384 cm⁻¹, 85% on P) 1.55 and 2.5. In our test, a finer set of wavevectors typically moved such a parameter by under 0.1, but by up to 0.4, and a frequency by up to 6%. The electrons add −0.1 × 10⁻⁶/K to the mean coefficient. No mode at these wavevectors has a negative Grüneisen parameter.", "Zero-point motion changes the static crystal's volume by +0.64%, and warming to 300 K by a further +0.52%, which makes 11.44 Å³ per atom. That takes the bulk modulus from the static crystal's 195.1 GPa to 186.8. The heat capacity at 300 K is 21.7 J/(K·mol of atoms) at constant volume, and 22.0 at constant pressure. Of each, 0.3 is the electrons'.", "The calculated modes' frequencies follow, in cm⁻¹ at the volume of 0 K, with each one's Grüneisen parameter under an even pressure in brackets. At q = (0, 0, 1/2), which stands for 25.0% of the zone: 2 × 106 (0.79), 2 × 124 (1.97), 2 × 150 (3.01), 2 × 186 (2.13), 2 × 210 (2.05), 2 × 257 (2.45), 2 × 307 (2.08), 2 × 320 (1.31), 2 × 327 (1.72), 2 × 332 (1.58), 2 × 406 (1.52), 2 × 436 (1.39). At q = (1/2, 0, 1/2), which stands for 25.0% of the zone: 2 × 124 (1.65), 2 × 148 (2.80), 2 × 159 (2.31), 2 × 176 (1.29), 2 × 226 (2.22), 2 × 251 (1.55), 2 × 295 (2.04), 2 × 300 (2.22), 2 × 327 (1.53), 2 × 330 (1.72), 2 × 415 (1.23), 2 × 432 (1.39). At q = (0, 1/2, 1/2), which stands for 25.0% of the zone: 2 × 156 (0.75), 2 × 162 (1.60), 2 × 173 (2.32), 2 × 204 (2.28), 2 × 243 (2.18), 2 × 264 (2.33), 2 × 272 (2.26), 2 × 310 (1.03), 2 × 354 (1.86), 2 × 373 (1.74), 2 × 403 (1.61), 2 × 429 (1.27). At q = (1/2, 1/2, 1/2), which stands for 25.0% of the zone: 4 × 161 (1.56), 4 × 211 (1.70), 4 × 243 (1.53), 4 × 272 (2.28), 4 × 374 (1.65), 4 × 410 (1.41). Here q is in the reciprocal axes of the conventional cell.", "In DFT the crystal is stable at the wavevectors that were calculated, near the volume that zero-point motion gives it, and hasn't been tested elsewhere. The electrons are smeared by 0.25 eV, which can hide an instability that comes from states near the Fermi level. The crystal is stable throughout the zone in the learned potential PET-OMat, on a structure that the potential relaxed and DFT didn't. Left out are defects, melting and other changes of phase, and any anharmonicity beyond the modes' shift with strain. The spins keep their order at 0 K, so what its loss does to the volume, which makes Invar and other magnets shrink, is left out too."], "on_the_method": {"caveats": ["The wavevectors were chosen by the learned potential PET-OMat, which gives 9.9 × 10⁻⁶/K for the mean coefficient, on a structure that the potential relaxed and DFT didn't. In our tests such a set typically missed a denser one's mean coefficient by 1%, and one time in ten by 4%.", "For the middle third (268 cm⁻¹, 53% on Co) those are 1.94 and 3.6, and for the highest (384 cm⁻¹, 85% on P) 1.55 and 2.5. In our test, a finer set of wavevectors typically moved such a parameter by under 0.1, but by up to 0.4, and a frequency by up to 6%."]}}, "run_times": {"this_calculation": ["The learned potential PET-OMat, relaxation, and quasi-harmonic phonons in supercells (8-atom unit cell): 79 s on 4 vCPUs (AMD EPYC).", "r²SCAN single point, 46 runs (spin-polarised): from 10 s to 72 s (both of those: 8 atoms, 924 k-points) on 16 vCPUs, summing to 21 min.", "Together these used 5.7 vCPU-hours."]}}